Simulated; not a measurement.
{"formula": "MnSb2O6", "space_group": "C2/m", "property": "magnetic ground state among collinear orders", "method": {"name": "r²SCAN+U (U = 1.7 eV on Mn)", "program": "dft", "known_error": "On oxides and halides with a U in our tests, it told rightly whether a magnet has a net moment or is an antiferromagnet in 158 of 184, missed measured ordered moments by 0.3 μB on average, and gave an order to 10 of 11 that really have none. Its competing phases and elements may have used any of our builds. Put on one zero, their energies agreed within 0.13 meV per atom in nine of ten, but about one magnetic run in fifty ended in another state."}, "notes": ["The moments are spins alone, and a site's is that within a sphere whose radius is about 0.4 of its atom's shortest bond.", "The values with spin–orbit coupling rest on a further run, with no atom moved and the spins started along c. All the others leave it out."], "caution": "Some of these results are doubtful; see the notes after them.", "structure": {"cell": {"a": 9.112, "b": 6.824, "c": 7.331, "beta": 110.65}, "sites": [["Mn", "4i", 0.3405, 0, 0.343], ["Sb", "2a", 0, 0, 0], ["Sb", "2c", 0, 0, 0.5], ["Sb", "4i", 0.3276, 0, 0.8224], ["O", "4g", 0, 0.3065, 0], ["O", "4i", 0.0927, 0, 0.2861], ["O", "4i", 0.2246, 0, 0.0223], ["O", "4i", 0.4336, 0, 0.6434], ["O", "8j", 0.1632, 0.1872, 0.659]], "relaxed_in": "r²SCAN+U (U = 1.7 eV on Mn)", "starting_structure": "a calculated one from the Materials Project"}, "values": {"magnetic_order": "antiferromagnetic", "kind_of_order_is_decided_in_this_method": true, "net_moment_μB_per_formula_unit": 0.0, "site_moments_μB": {"Mn": [4.04, -4.04]}, "with_spin_orbit": {"sizes_of_spin_moments_μB": {"Mn": 4.04}}, "without_it_on_the_same_k_points": {"sizes_of_spin_moments_μB": {"Mn": 4.04}}, "list_of_orders": [{"order": "spins opposed in all of the Mn–Mn pairs at 3.04 Å, none at 4.72 Å and all at 5.80 Å", "energy_meV_per_magnetic_atom": -12.4}, {"order": "the ground state's order (spins opposed in all of the Mn–Mn pairs at 3.04 Å, half at 4.72 Å and half at 5.80 Å)", "energy_meV_per_magnetic_atom": -12.2}, {"order": "spins opposed in all of the Mn–Mn pairs at 3.04 Å, none at 4.72 Å and none at 5.80 Å", "energy_meV_per_magnetic_atom": -12.1}, {"order": "spins opposed in all of the Mn–Mn pairs at 3.04 Å, all at 4.72 Å and all at 5.80 Å", "energy_meV_per_magnetic_atom": -11.0}, {"order": "parallel spins", "energy_meV_per_magnetic_atom": 0}]}, "measured": ["Measured on MnSb2O6 (trigonal chiral layered, P321): saturation moment per atom 0.5444 μB (powder, in a saturating field, 2.4 K, pulsed-field magnetisation)."], "ground_state": {"method": "r²SCAN+U", "program": "dft", "energy_above_hull_meV_per_atom": 60}, "notes_on_the_results": {"notes": ["By their coarse meshes of k-points, the list's energies can be several meV off.", "The crystal lies 60 meV per atom above another structure of this formula, a measured one (COD 1530956) in space group P321.", "Spins are opposed in all of the Mn–Mn pairs at 3.00 Å. The spins form (111) layers 1.4 to 2.4 Å apart, two up and two down.", "This is the lowest state found from 12 collinear starts. The list's distances and energies, per Mn, are from rougher runs with fewer k-points, on the structure relaxed from parallel spins. With the two compared states relaxed and with the full k-points, this state lies 12.1 meV per Mn below parallel spins. The order that is lowest in the list has no final run to set against this one, so the pattern of the opposed spins is in doubt. The list leaves out further states, from −10.8 up.", "The electrons with a U may settle in several states, and this is the lowest that a search found in this cell.", "The crystal comes out as a metal with its U, which suits insulators: a U favours moments, and an order of charges or orbitals that would open a gap can be missed."]}}